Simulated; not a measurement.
{"formula": "Zr2Nb3Fe", "space_group": "R-3m", "property": "relaxed structure and formation energy", "method": {"name": "r²SCAN", "program": "dft", "known_error": "On magnetic metals in our tests, it missed measured formation enthalpies by 0.08 eV per atom and volumes by 2% on average. Its competing phases and elements may have used any of our builds. Put on one zero, their energies agreed within 0.13 meV per atom in nine of ten, but about one magnetic run in fifty ended in another state."}, "notes": ["A learned potential took the relaxation's first steps, and DFT finished it. No distortion of lower symmetry was looked for, except any that an order of spins or orbitals brings, so the crystal may be unstable against one.", "The hull is built from a list of measured and predicted phases of these elements, in the same method. Most of those were relaxed by a learned potential and then loosely by DFT, which in a few left the potential's cell as it was.", "In our tests the cohesive energies of 22 transition metals missed by 0.4 eV per atom on average, and a compound carries its elements' errors in proportion.", "The states at the Fermi level are averaged over about 0.1 eV.", "The formation energy is relative to ω-Zr (lower in r²SCAN than its usual form), bcc Nb and ferromagnetic bcc Fe.", "Our list of phases has no other structure of this formula, so none was compared.", "r²SCAN puts the magnetic metals Cr, Fe and Co too low in energy beside many of their compounds, so one that has been made can seem unstable, most of all where that element is among its competing phases. In our tests, the formation energies of CoSb, Co₂P, Zr₂Co, HfCo₂, FeGe, FeSi and Cr₃Si lay about 0.1 to 0.2 eV per atom above measured ones, but those of Pt's alloys with Cr or Fe (CrPt₃, FePt, FePt₃ and Fe₃Pt) lay about as far below.", "r²SCAN can give a metal moments that are too large, or that the real one lacks, and can choose the wrong order."], "values": {"formation_energy_eV_per_atom": -0.01, "energy_above_hull_meV_per_atom": 40, "cohesive_energy_eV_per_atom": 5.9, "band_gap_eV": 0.0, "states_at_fermi_level_per_eV_per_atom": 0.76, "unenhanced_sommerfeld_coefficient_mJ_per_K2_per_mol_of_atoms": 1.79, "density_g_per_cm3": 7.59, "volume_Å3_per_atom": 18.86, "magnetic_order": "antiferromagnetic", "kind_of_order_is_decided_in_this_method": true, "net_moment_μB_per_formula_unit": 0.0, "dimensions_of_bonding": 3, "is_polar": false, "nearest_neighbours_Å": {"Nb–Fe": 2.67, "Zr–Nb": 3.11}, "neighbours": {"Zr": "9 Nb (3 at 3.11 and 6 at 3.20 Å), 3 Fe at 3.23 Å and 4 Zr (1 at 3.24 and 3 at 3.35 Å)", "Nb": "2 Fe at 2.67 Å, 4 Nb at 2.76 Å and 6 Zr (2 at 3.11 and 4 at 3.20 Å) [icosahedron]", "Fe": "6 Nb at 2.67 Å and 6 Zr at 3.23 Å [icosahedron]"}, "lowest_mixture_of_other_formulas": [{"formula": "Nb", "share_of_atoms": 0.5}, {"formula": "ZrFe2", "space_group": "Fd-3m", "share_of_atoms": 0.25, "formation_energy_eV_per_atom": -0.199, "structure_is_from": "the Materials Project"}, {"formula": "Zr", "share_of_atoms": 0.25}], "energy_above_that_mixture_meV_per_atom": 40}, "structure": {"cell": {"a": 5.515, "c": 12.886}, "sites": [["Zr", "6c", 0, 0, 0.3743], ["Nb", "9d", 0.5, 0, 0.5], ["Fe", "3a", 0, 0, 0]], "relaxed_in": "r²SCAN", "before_relaxation": {"source": "a guess, made by putting other elements into another crystal's structure, and relaxing or resizing it with learned potentials", "space_group": "R-3m", "cell": {"a": 5.607, "c": 12.595}, "sites": [["Zr", "6c", 0, 0, 0.3743], ["Nb", "9d", 0.5, 0, 0.5], ["Fe", "3a", 0, 0, 0]]}}, "notes_on_the_results": {"notes": ["The relaxed crystal is itself among the listed phases, one built by analogy with a form of Zr₂V₃Fe."]}, "run_times": {"relaxation_and_ground_state": ["The learned potential PET-OMat, first guess at the structure, which DFT may not use (6 atoms): 9 s on 4 vCPUs (AMD EPYC).", "r²SCAN single point, 8 runs: from 6 s (6 atoms, 7×7×7 k-mesh, light settings) to 28 s (6 atoms, 9×9×9 k-mesh, spin-polarised) on 4 vCPUs (AMD EPYC), summing to 2.0 min.", "r²SCAN single point, 5 runs (12 atoms, spin-polarised): from 12 s (160 k-points, light settings) to 25 s (500 k-points) on 16 vCPUs (AMD EPYC), summing to 77 s.", "r²SCAN relaxation, 2 runs (spin-polarised): 15 s (6 atoms, 7×7×7 k-mesh, 6 steps) and 16 s (12 atoms, 196 k-points, 5 steps) on 16 vCPUs (AMD EPYC).", "r²SCAN single point, 3 runs (6 atoms, spin-polarised, light settings): from 19 s (320 k-points) to 23 s (400 k-points) on 4 vCPUs (AMD EPYC), summing to 62 s.", "r²SCAN single point with band energies (12 atoms, 500 k-points, bands at 98 k-points, spin-polarised): 38 s on 16 vCPUs (AMD EPYC).", "Together these used 52 vCPU-minutes."]}}